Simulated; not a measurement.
{"material": "amorphous SiO₂/largely crystalline HfO₂ with an oxide layer of 50% La and 50% Na", "family": "dipole layers between amorphous silica and largely crystalline hafnia", "design": {"dopant": "Na", "codopant": "La", "share": 50}, "added_cations_1e14_per_cm2": {"La": 3.63, "Na": 3.63}, "method": "Learned potentials made this structure. NEP89 quenched the two films, and PET-MAD relaxed them, and then, with every mass set to 25 u, melted the middle of the stack at 5000 K, held it at 3200 K for 4.5 ps, cooled it to 1400 K in 9 ps and then to 100 K, and relaxed it. r²SCAN at 500 eV (PAW, Γ point, dipole correction) then relaxed it for up to 12 steps, towards 0.12 eV/Å. Atoms tagged 0 stayed where the potentials put them, and those tagged 2 moved as one body. The undoped stacks' and crystalline oxides' values were calculated beforehand in the DFT code, with the same PAW files. A threshold shift is the vacuum step of a blank, which is the same stack with a layer of HfO₂, less this stack's.", "check_against_measurements": "This method missed its check: for six elements, differences between mean shifts were 0.32 V off, where 0.25 was allowed and predicting no change gives 0.44. That supports a large change's direction, and not its size. The other quantities are unchecked. No measured shift was compared for Na.", "limits": "There is no silicon channel, gate metal or fixed charge, and the layer was put at the interface by hand. The potentials have no explicit long-range electrostatics. PET-MAD's energies favour large dipoles more than r²SCAN's do, so it probably exaggerates differences between layers. The slab's free faces can set its gap. The melt's height is fixed by an assumed volume for each oxide, which the added thickness mostly repeats.", "note": "This is one small glass. Its step scatters from glass to glass by 0.6 to 1.2 V, depending on the layer, so only the mean of many is a prediction. A state's shares are as the DFT code divides it among the atoms, and another division would give other shares.", "zero_of_the_shifts": "The blank only adds HfO₂ to HfO₂, which should shift nothing, yet its vacuum step lies 0.26 ± 0.05 V from that of the stack with no layer, for an unknown cause. So the zero of these shifts is unsure by about that much, and those from the blank were mostly more negative than the measured ones.", "threshold_shift_of_all_cells_V": {"mean": -1.167, "standard_error": 0.083, "cells": 125, "mean_from_the_stack_with_no_layer": -0.897}, "r2SCAN": {"vacuum_step_hafnia_less_silica_eV": -0.539, "slab_gap_eV": 4.272, "highest_filled_state_shares": {"Si": 0.0, "O": 0.95, "Hf": 0.04, "La": 0.0, "Na": 0.0}, "lowest_empty_state_shares": {"Si": 0.02, "O": 0.42, "Hf": 0.54, "La": 0.01, "Na": 0.01}, "threshold_shift_V": -0.728, "largest_force_left_eV_per_angstrom": 0.102, "dopants": {"La": {"effective_coordination_number": 5.43, "oxygen_bond_angstrom": 2.414, "share_of_its_oxygens_on_Si": 0.68, "share_of_its_oxygens_on_Hf": 0.63}, "Na": {"effective_coordination_number": 4.04, "oxygen_bond_angstrom": 2.345, "share_of_its_oxygens_on_Si": 0.89, "share_of_its_oxygens_on_Hf": 0.17}}, "Si_O_Si_bridges": 39, "oxygens_on_one_Si": 19, "O_O_bonds": 0}, "structure_from_the_learned_potentials": {"cell_angstrom": [10.5, 10.5, 29.0], "elements": "Si O Si O O O O O O Si O O Si O O O Si O O O Si O O O Si O O O O O Si O Si Si Si Si Si Si O O O O O Si Si O O O Si O O Si O Si Si O O Si O Si O O O O Si O O O O O Si O O O O Hf O O O O Hf O O Hf O Hf Hf O O O O O Hf O Hf O Hf O Hf Hf Hf O Hf O Hf O Hf O Hf O O Hf O O Hf O Hf O O O O O O Hf Hf Hf Hf O O O O Hf O O O O O O O O O Hf O O La O La O O La Na O Na O Na O Na La O O", "tags": "1101011001111011100000001111101011110001110010010010100110011011100100011222211212221212111121121112121222112221121122111211122112222222111122121111111111111111", "positions_angstrom": [[0.509, 3.082, 13.618], [1.21, 0.975, 17.221], [9.562, 9.841, 6.712], [0.821, 6.023, 15.184], [8.583, 8.67, 6.104], [0.593, 1.954, 12.374], [3.321, 8.246, 10.482], [3.155, 3.699, 8.267], [9.185, 4.072, 6.007], [5.623, 5.417, 10.736], [0.936, 9.318, 9.943], [1.415, 4.174, 12.561], [7.494, 7.969, 9.939], [2.905, 9.26, 8.0], [3.118, 0.393, 10.047], [7.426, 5.025, 14.215], [2.601, 9.359, 9.644], [1.441, 1.63, 7.703], [7.373, 2.01, 6.187], [2.531, 6.176, 7.717], [7.741, 3.559, 6.638], [5.068, 5.57, 7.997], [2.299, 7.861, 5.776], [6.284, 1.317, 8.458], [4.109, 1.18, 11.072], [1.224, 2.96, 9.999], [9.072, 7.758, 10.26], [6.415, 4.093, 10.299], [9.604, 2.711, 17.473], [8.574, 0.166, 7.729], [7.848, 0.165, 11.298], [7.752, 3.458, 8.294], [5.4, 6.996, 16.517], [6.727, 2.516, 9.578], [6.472, 6.176, 13.639], [10.096, 1.194, 17.088], [7.122, 0.737, 7.202], [2.515, 6.272, 6.099], [0.587, 4.054, 7.723], [5.394, 1.941, 10.539], [3.794, 0.537, 15.164], [3.999, 5.41, 10.17], [2.121, 0.061, 5.799], [1.067, 1.28, 6.134], [0.038, 6.877, 16.359], [4.037, 5.784, 5.622], [10.129, 0.573, 5.799], [0.325, 7.808, 12.11], [3.575, 5.255, 8.551], [0.416, 9.106, 7.224], [7.41, 7.336, 13.08], [7.108, 8.424, 6.803], [1.246, 2.551, 14.912], [5.492, 5.781, 6.436], [1.964, 9.177, 6.674], [7.018, 9.416, 10.553], [4.004, 7.834, 16.516], [1.657, 3.068, 8.439], [7.347, 8.009, 8.362], [1.67, 2.871, 11.561], [5.236, 5.651, 17.416], [6.373, 9.893, 6.644], [6.462, 7.862, 17.364], [6.444, 6.805, 10.414], [10.251, 8.734, 10.936], [0.985, 2.749, 5.425], [1.237, 5.369, 5.551], [7.905, 1.6, 10.451], [6.233, 7.219, 6.17], [6.572, 4.59, 6.11], [0.334, 4.105, 6.122], [9.406, 10.117, 11.275], [0.119, 4.515, 19.61], [2.305, 8.179, 21.755], [0.542, 3.246, 23.57], [4.053, 7.066, 22.041], [5.799, 5.659, 21.556], [2.393, 5.915, 18.685], [5.554, 6.637, 14.928], [7.558, 0.439, 23.507], [4.436, 9.911, 16.748], [4.05, 3.25, 23.568], [0.548, 0.437, 23.513], [4.047, 1.815, 22.043], [4.491, 0.235, 12.328], [0.554, 7.063, 22.048], [9.326, 2.93, 19.44], [7.545, 3.249, 23.566], [8.02, 4.456, 19.228], [9.026, 8.075, 18.345], [4.205, 4.286, 19.906], [5.922, 10.197, 18.241], [9.296, 4.398, 23.143], [9.361, 0.257, 18.243], [5.9, 4.875, 19.193], [2.292, 0.402, 21.558], [9.276, 6.109, 19.165], [3.207, 2.445, 11.695], [9.502, 9.364, 19.742], [2.295, 4.398, 23.143], [5.69, 1.512, 19.129], [5.797, 2.93, 21.748], [2.223, 4.2, 19.612], [4.046, 5.69, 23.509], [0.543, 1.812, 22.041], [4.06, 8.498, 23.57], [5.656, 0.551, 13.961], [9.705, 5.778, 17.241], [5.798, 4.4, 23.137], [7.553, 8.498, 23.568], [5.804, 8.182, 21.746], [2.826, 2.171, 16.124], [1.032, 9.659, 19.602], [9.296, 5.658, 21.562], [2.234, 0.712, 19.097], [3.694, 3.719, 15.361], [9.306, 9.651, 23.139], [9.307, 8.18, 21.754], [3.954, 1.235, 17.61], [7.549, 9.367, 20.235], [7.213, 6.728, 19.792], [0.558, 8.495, 23.575], [5.439, 5.58, 12.411], [6.084, 8.399, 19.434], [2.156, 7.895, 19.05], [7.549, 1.814, 22.037], [5.806, 9.648, 23.138], [9.258, 0.888, 15.742], [4.199, 7.596, 19.88], [5.801, 0.406, 21.556], [7.544, 5.691, 23.515], [7.553, 7.066, 22.042], [4.05, 0.439, 23.511], [2.295, 2.926, 21.758], [9.302, 0.405, 21.551], [2.29, 5.654, 21.56], [0.699, 1.967, 19.903], [6.053, 3.137, 18.14], [0.343, 7.268, 19.984], [1.162, 7.679, 17.221], [0.548, 5.687, 23.52], [2.305, 9.648, 23.143], [7.593, 1.857, 19.947], [9.296, 2.933, 21.75], [7.969, 3.222, 15.546], [9.494, 7.735, 15.431], [9.56, 6.317, 13.475], [3.881, 1.604, 20.006], [3.156, 9.519, 18.348], [2.76, 5.466, 16.413], [10.056, 1.14, 9.619], [6.071, 9.779, 15.44], [5.147, 8.604, 11.641], [9.617, 3.775, 13.909], [4.64, 3.604, 13.359], [2.338, 3.401, 17.782], [2.324, 6.652, 11.601], [8.185, 9.322, 16.427], [6.2, 2.292, 14.519], [7.269, 0.275, 12.778]]}, "structure_after_r2SCAN": {"cell_angstrom": [10.5, 10.5, 29.0], "elements": "Si O Si O O O O O O Si O O Si O O O Si O O O Si O O O Si O O O O O Si O Si Si Si Si Si Si O O O O O Si Si O O O Si O O Si O Si Si O O Si O Si O O O O Si O O O O O Si O O O O Hf O O O O Hf O O Hf O Hf Hf O O O O O Hf O Hf O Hf O Hf Hf Hf O Hf O Hf O Hf O Hf O O Hf O O Hf O Hf O O O O O O Hf Hf Hf Hf O O O O Hf O O O O O O O O O Hf O O La O La O O La Na O Na O Na O Na La O O", "tags": "1101011001111011100000001111101011110001110010010010100110011011100100011222211212221212111121121112121222112221121122111211122112222222111122121111111111111111", "positions_angstrom": [[0.297, 3.305, 13.476], [1.015, 1.171, 16.981], [9.562, 9.841, 6.712], [0.623, 6.242, 14.911], [8.583, 8.67, 6.104], [0.447, 2.084, 12.326], [3.265, 8.353, 10.509], [3.155, 3.699, 8.267], [9.185, 4.072, 6.007], [5.595, 5.481, 10.688], [0.881, 9.421, 9.876], [1.327, 4.294, 12.443], [7.454, 8.038, 9.943], [2.905, 9.26, 8.0], [3.025, 0.499, 9.93], [7.292, 5.365, 14.237], [2.553, 9.431, 9.623], [1.441, 1.63, 7.703], [7.373, 2.01, 6.187], [2.531, 6.176, 7.717], [7.741, 3.559, 6.638], [5.068, 5.57, 7.997], [2.299, 7.861, 5.776], [6.284, 1.317, 8.458], [4.022, 1.282, 10.94], [1.172, 2.98, 9.969], [9.028, 7.83, 10.32], [6.433, 4.181, 10.271], [9.427, 2.933, 17.232], [8.574, 0.166, 7.729], [7.789, 0.235, 11.288], [7.752, 3.458, 8.294], [5.162, 7.239, 16.32], [6.679, 2.581, 9.544], [6.292, 6.399, 13.547], [9.908, 1.419, 16.836], [7.122, 0.737, 7.202], [2.515, 6.272, 6.099], [0.587, 4.054, 7.723], [5.228, 2.142, 10.372], [3.615, 0.781, 14.918], [3.969, 5.448, 10.151], [2.121, 0.061, 5.799], [1.067, 1.28, 6.134], [-0.151, 7.103, 16.09], [4.037, 5.784, 5.622], [10.129, 0.573, 5.799], [0.342, 7.972, 12.078], [3.575, 5.255, 8.551], [0.416, 9.106, 7.224], [7.171, 7.567, 12.914], [7.108, 8.424, 6.803], [0.943, 2.849, 14.838], [5.492, 5.781, 6.436], [1.964, 9.177, 6.674], [6.981, 9.502, 10.502], [3.772, 8.079, 16.329], [1.657, 3.068, 8.439], [7.347, 8.009, 8.362], [1.586, 2.936, 11.536], [4.998, 5.884, 17.189], [6.373, 9.893, 6.644], [6.263, 8.079, 17.127], [6.39, 6.874, 10.364], [10.227, 8.858, 10.906], [0.985, 2.749, 5.425], [1.237, 5.369, 5.551], [7.803, 1.683, 10.474], [6.233, 7.219, 6.17], [6.572, 4.59, 6.11], [0.334, 4.105, 6.122], [9.361, 10.227, 11.234], [-0.081, 4.736, 19.347], [2.091, 8.396, 21.479], [0.328, 3.463, 23.294], [3.84, 7.283, 21.766], [5.586, 5.876, 21.28], [2.199, 6.135, 18.433], [5.263, 6.887, 14.719], [7.344, 0.656, 23.231], [4.213, 10.151, 16.527], [3.836, 3.467, 23.293], [0.335, 0.654, 23.237], [3.834, 2.032, 21.768], [4.477, 0.302, 12.127], [0.34, 7.28, 21.773], [9.117, 3.17, 19.194], [7.332, 3.466, 23.29], [7.823, 4.69, 18.936], [8.81, 8.306, 18.098], [4.024, 4.474, 19.652], [5.711, 10.437, 18.005], [9.083, 4.615, 22.868], [9.157, 0.474, 17.972], [5.702, 5.122, 18.945], [2.079, 0.619, 21.283], [9.079, 6.338, 18.89], [3.107, 2.472, 11.682], [9.289, 9.607, 19.483], [2.082, 4.615, 22.868], [5.466, 1.772, 18.854], [5.584, 3.147, 21.473], [2.032, 4.434, 19.36], [3.833, 5.906, 23.234], [0.33, 2.029, 21.766], [3.846, 8.715, 23.294], [5.508, 0.755, 13.802], [9.518, 6.002, 16.969], [5.585, 4.616, 22.862], [7.34, 8.715, 23.292], [5.591, 8.399, 21.471], [2.619, 2.398, 15.9], [0.818, 9.865, 19.352], [9.083, 5.875, 21.287], [2.011, 0.927, 18.875], [3.472, 3.926, 15.106], [9.093, 9.868, 22.863], [9.094, 8.397, 21.479], [3.766, 1.478, 17.361], [7.343, 9.585, 19.999], [7.003, 6.956, 19.533], [0.345, 8.712, 23.3], [5.357, 5.662, 12.34], [5.878, 8.646, 19.186], [1.957, 8.116, 18.789], [7.336, 2.031, 21.762], [5.593, 9.865, 22.863], [9.068, 1.121, 15.49], [3.995, 7.792, 19.616], [5.588, 0.623, 21.28], [7.331, 5.908, 23.24], [7.34, 7.282, 21.767], [3.837, 0.656, 23.236], [2.081, 3.143, 21.482], [9.089, 0.622, 21.276], [2.076, 5.871, 21.284], [0.471, 2.176, 19.642], [5.869, 3.382, 17.855], [0.146, 7.474, 19.71], [0.972, 7.892, 16.956], [0.334, 5.904, 23.244], [2.092, 9.865, 22.868], [7.375, 2.092, 19.674], [9.082, 3.15, 21.474], [7.798, 3.451, 15.38], [9.316, 7.974, 15.175], [9.366, 6.525, 13.241], [3.664, 1.828, 19.744], [2.961, 9.76, 18.137], [2.547, 5.679, 16.173], [9.967, 1.288, 9.633], [5.87, 9.995, 15.269], [5.128, 8.664, 11.636], [9.393, 4.022, 13.602], [4.482, 3.761, 13.197], [2.15, 3.623, 17.541], [2.28, 6.763, 11.659], [8.002, 9.546, 16.178], [6.051, 2.514, 14.3], [7.206, 0.343, 12.761]]}, "run_times": ["melt and quench of 2 cells with the learned potential PET-MAD, 64 runs (160 atoms): 2,275 to 6,032 s each on 4 vCPUs (AMD EPYC, Intel Xeon).", "r²SCAN relaxation, 125 runs (160 atoms): 146 to 963 s each on 16 vCPUs (AMD EPYC, Intel Xeon).", "HSE06 single point, 4 runs (160 atoms): 442 to 851 s each on 16 vCPUs (AMD EPYC, Intel Xeon)."]}